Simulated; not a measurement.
{"formula": "Fe4RhAl5", "space_group": "Pmmm", "property": "magnetocrystalline anisotropy and orbital moments", "method": {"name": "r²SCAN with spin–orbit coupling, in the projected form, by second variation, summed by tetrahedra", "program": "dft", "known_error": "On 20 ferromagnetic metals in our tests, given their measured structures and orders, it had the measured easy direction for 16 and the anisotropy constant within a factor of two for 10, but another order can reverse its sign. r²SCAN has no unique form for spins that can tilt. On 60 random magnets with small cells, in the DFT code but with smearing, older PAW data and coarser k-meshes, the spin–orbit part in its multicollinear form, which we trust less, differed from the projected form's by a median of 21%, and had the other sign for 6. In the projected form, second variation came within 10% of self-consistent runs for 56 of the 58 of those that had both."}, "notes": ["These values belong to the calculated collinear order, which may well not be the real one, and another order would have others.", "The remaining notes are on the crystal's structure and ground state.", "r²SCAN puts the magnetic metals Cr, Fe and Co too low in energy beside many of their compounds, so one that has been made can seem unstable, most of all where that element is among its competing phases.", "r²SCAN can give a metal moments that are too large, or that the real one lacks, and can choose the wrong order."], "values": {"anisotropy_constant_MJ_per_m3": 0.83, "anisotropy_energy_meV_per_magnetic_atom": 0.16, "easy_axis": "b", "hard_axis": "a", "direction_is_clear_of_the_k_point_error": true, "orbital_moments_μB": {"spins along b": {"Fe1": 0.051, "Fe2": 0.051}, "spins along c": {"Fe1": 0.039, "Fe2": 0.039}}}, "structure": {"cell": {"a": 2.932, "b": 3.152, "c": 13.673}, "sites": [["Fe", "2q", 0, 0, 0.212], ["Fe", "2q", 0, 0, 0.3956], ["Rh", "1a", 0, 0, 0], ["Al", "1h", 0.5, 0.5, 0.5], ["Al", "2t", 0.5, 0.5, 0.1056], ["Al", "2t", 0.5, 0.5, 0.3022]], "relaxed_in": "r²SCAN", "starting_structure": "a calculated one from the Alexandria database"}, "ground_state": {"method": "r²SCAN", "program": "dft", "energy_above_hull_meV_per_atom": 46, "magnetic_order": "antiferromagnetic"}, "notes_on_the_results": {"notes": ["In the calculated order, spins are parallel out to 2.51 Å, and opposed in all of the Fe2–Fe2 pairs at 2.86 Å and in all of the Fe1–Fe1 pairs at 2.93 Å. An element's sites are numbered as they come in the structure. The real crystal's pattern can be another.", "Spin–orbit coupling is added to the collinear state by second variation. In r²SCAN the spin moments within atomic spheres are Fe1 ±2.09, Fe2 ±2.18 μB.", "The easiest direction is b. Spins along c cost 0.164 meV per magnetic atom more, and along a, the hardest, 0.267. The barrier between the first two is K = 0.83 MJ/m³, to within about 0.03 from the k-points and how they are summed.", "In meV per magnetic atom, the energy along c less that along b is made of +0.167 from spin–orbit coupling in second variation with smearing, −0.007 from removing the smearing and +0.004 from the dipolar fields between the atoms (without a sample's shape). Half the change in each element's spin–orbit energy is Fe +0.177, Rh −0.008, Al −0.001. That splits what two elements cause together equally between them, and would add up to the first part if second order were exact.", "Orbital moments are means over a site's atoms, projected on orthogonalised (Löwdin) atomic orbitals, in second variation, and positive where parallel to the atom's spin.", "The dipolar part is summed over the spin density of the run without spin–orbit coupling. It leaves out each atom's field on itself, taking an atom to be all the points that lie nearest to it. With touching spheres as the atoms, it would be +0.003 meV per magnetic atom, in place of +0.004.", "In its projected form, r²SCAN sees the spin density only along the direction that is being tested, so a tilt of the spins away from that direction has no exchange field.", "The finest k-mesh has 1,728 points. The directions' energies are summed on it by tetrahedra, which have no smearing but converge more slowly with the k-mesh. The density, the spin and orbital moments and the elements' shares have a Gaussian smearing of 0.1 eV. The PAW data and the cutoff, of 561 eV, are the defaults of the DFT code.", "The anisotropy is for 0 K, and includes the dipolar energy. We haven't tested the orbital moments against measurements. The anisotropy belongs to the distorted crystal, and can be quite different in space group P4/mmm, with which the relaxation began.", "The remaining notes are on the crystal's structure and ground state.", "The crystal's relaxation began in space group P4/mmm with 10 atoms in the primitive cell, and didn't keep that symmetry."]}, "run_times": {"this_property": ["r²SCAN single point (20 atoms, 216 k-points, spin-polarised): 2.0 min on 8 vCPUs (Intel Xeon).", "NumPy and SciPy, dipolar sum over the spin density: 23 s on 8 vCPUs (Intel Xeon).", "r²SCAN single point with force-theorem magnetic anisotropy, continued from the converged state (20 atoms, 216 k-points, 1,728-point k-mesh for the non-self-consistent bands, spin-polarised): 20 min on 8 vCPUs (Intel Xeon).", "Together these used 2.9 vCPU-hours."]}}